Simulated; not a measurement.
{"formula": "Ba2Au6SnSi", "space_group": "R-3m", "property": "relaxed structure and formation energy", "method": {"name": "r²SCAN", "program": "dft", "known_error": "On alloys and other crystals with few anions or none in our tests, it missed measured formation enthalpies by 0.05 eV per atom and volumes by 1.5% on average. Its competing phases and elements may have used any of our builds. Put on one zero, their energies agreed within 0.13 meV per atom in nine of ten, but about one magnetic run in fifty ended in another state."}, "notes": ["A learned potential took the relaxation's first steps, and DFT finished it. No distortion of lower symmetry was looked for, except any that an order of spins or orbitals brings, so the crystal may be unstable against one.", "The values with spin–orbit coupling rest on a further run, with no atom moved. All the others leave it out.", "The hull is built from a list of measured and predicted phases of these elements, in the same method. Most of those were relaxed by a learned potential and then loosely by DFT, which in a few left the potential's cell as it was.", "In our tests the cohesive energies of 22 transition metals missed by 0.4 eV per atom on average, and a compound carries its elements' errors in proportion.", "The states at the Fermi level are averaged over about 0.1 eV.", "The formation energy is relative to bcc Ba, fcc Au, grey Sn and diamond Si.", "Our list of phases has no other structure of this formula, so none was compared.", "r²SCAN puts grey tin, the reference for Sn, about 0.1 eV per atom too far below white tin, the metal (against the real difference in Mehl et al., arXiv:2010.07168). So a metal's formation energy can be about 0.1 eV too high for each Sn atom, as our fit to measured intermetallics also finds, with a wide scatter. That changes its energy above the hull only where elemental Sn is a competing phase."], "values": {"formation_energy_eV_per_atom": -0.544, "energy_above_hull_meV_per_atom": 60, "cohesive_energy_eV_per_atom": 3.8, "band_gap_eV": 0.0, "states_at_fermi_level_per_eV_per_atom": 0.36, "unenhanced_sommerfeld_coefficient_mJ_per_K2_per_mol_of_atoms": 0.85, "density_g_per_cm3": 10.61, "volume_Å3_per_atom": 25.09, "magnetic_order": "none", "formation_energy_with_spin_orbit_eV_per_atom": -0.544, "band_gap_with_spin_orbit_eV": 0.0, "states_at_fermi_level_with_spin_orbit_per_eV_per_atom": 0.37, "dimensions_of_bonding": 3, "is_polar": false, "nearest_neighbours_Å": {"Au–Si": 2.43, "Au–Sn": 2.74, "Ba–Au": 3.61}, "neighbours": {"Ba": "12 Au (9 at 3.61 and 3 at 3.81 Å), 3 Sn at 4.04 Å, 1 Si at 4.09 Å and 3 Ba at 4.36 Å [3 more Si at 4.49 Å]", "Au": "1 Si at 2.43 Å, 1 Sn at 2.74 Å, 4 Au (2 at 2.95 and 2 at 2.98 Å) and 4 Ba (3 at 3.61 and 1 at 3.81 Å)", "Sn": "6 Au at 2.74 Å and 6 Ba at 4.04 Å [icosahedron]", "Si": "6 Au at 2.43 Å"}, "lowest_mixture_of_other_formulas": [{"formula": "BaAu3Si", "space_group": "P4/nmm", "share_of_atoms": 0.5, "formation_energy_eV_per_atom": -0.612, "structure_is_from": "OQMD"}, {"formula": "BaAu2Sn2", "space_group": "P4/nmm", "share_of_atoms": 0.25, "formation_energy_eV_per_atom": -0.641}, {"formula": "BaAu5", "space_group": "P6/mmm", "share_of_atoms": 0.2, "formation_energy_eV_per_atom": -0.486, "structure_is_from": "the Materials Project"}, {"formula": "BaAu2", "space_group": "P6/mmm", "share_of_atoms": 0.05, "formation_energy_eV_per_atom": -0.816, "structure_is_from": "the Materials Project"}], "energy_above_that_mixture_meV_per_atom": 60}, "structure": {"cell": {"a": 6.793, "c": 18.834}, "sites": [["Ba", "6c", 0, 0, 0.283], ["Au", "18h", 0.1446, 0.8554, 0.114], ["Sn", "3a", 0, 0, 0], ["Si", "3b", 0, 0, 0.5]], "relaxed_in": "r²SCAN", "before_relaxation": {"source": "a calculated one from the Alexandria database", "space_group": "R-3m", "cell": {"a": 6.857, "c": 19.074}, "sites": [["Ba", "6c", 0, 0, 0.2813], ["Au", "18h", 0.146, 0.854, 0.1126], ["Sn", "3a", 0, 0, 0], ["Si", "3b", 0, 0, 0.5]]}}, "notes_on_the_results": {"notes": ["No lower state came from starting with parallel spins."]}, "run_times": {"relaxation_and_ground_state": ["The learned potential PET-MAD, first guess at the structure, which DFT may not use (10 atoms): 12 s on 4 vCPUs (Intel Xeon).", "r²SCAN single point, 5 runs (10 atoms): from 14 s (162 k-points, light settings) to 29 s (432 k-points) on 4 vCPUs (AMD EPYC), summing to 1.7 min.", "r²SCAN relaxation (10 atoms, 196 k-points, 4 steps): 8 s on 16 vCPUs (AMD EPYC).", "r²SCAN single point with band energies (10 atoms, 6×6×6 k-mesh, bands at 111 k-points): 11 s on 16 vCPUs (AMD EPYC).", "r²SCAN single point with density of states (10 atoms, 108 k-points, 864-point k-mesh for the density of states): 13 s on 16 vCPUs (AMD EPYC).", "r²SCAN+SOC single point with density of states (10 atoms, 108 k-points, 864-point k-mesh for the density of states): 32 s on 16 vCPUs (AMD EPYC).", "Together these used 25 vCPU-minutes."]}}